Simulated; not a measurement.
{"material": "amorphous Zr₇₇Ti₁₆B₇", "nominal_atomic_percent": {"B": 7.0, "Ti": 16.0, "Zr": 77.0}, "how_its_cells_were_made": "The learned potential PET-MAD-S 1.6 cooled 6 melts of about 100 atoms (starting temperature 3700 to 4200 K) at 110 to 1000 K/ps, with its pressure corrected to DFT's, to 45% of their starting temperature, and then to 300 K in a few ps. VASP, in r²SCAN at one k-point, without spin, then relaxed each glass's atoms and volume at 0 K. So fast a quench leaves more disorder than a real glass has, and the composition may really crystallise or unmix.", "cell": "Number 5 of 6. One cell's values scatter about the glass's.", "atoms_in_the_cell": {"B": 6, "Ti": 16, "Zr": 76}, "structure": {"method": "A learned potential's quench, relaxed in r²SCAN by VASP.", "cubic_cell_side_angstrom": 12.788, "positions_angstrom": {"B": [[1.91, 4.86, 3.59], [5.95, 12.7, 4.73], [0.4, 2.84, 8.54], [3.28, 6.99, 12.75], [9.17, 0.54, 3.56], [10.63, 2.53, 6.33]], "Ti": [[0.59, 0.54, 9.28], [2.28, 6.56, 2.07], [11.03, 2.16, 8.67], [3.71, 1.01, 2.45], [4.47, 8.83, 0.81], [4.46, 5.87, 8.8], [5.26, 7.07, 6.14], [1.06, 12.36, 4.73], [7.95, 11.66, 4.67], [5.15, 6.27, 1.39], [10.63, 5.91, 0.09], [12.15, 7.59, 1.85], [9.52, 6.32, 2.59], [3.74, 12.29, 4.57], [12.61, 1.2, 6.73], [3.04, 7.74, 7.64]], "Zr": [[5.52, 7.32, 11.27], [1.47, 12.75, 12.31], [4.26, 5.11, 3.75], [9.38, 3.6, 11.07], [9.13, 11.71, 11.27], [8.02, 2.15, 4.99], [1.63, 5.22, 8.8], [12.61, 10.8, 6.62], [3.19, 4.97, 6.27], [1.34, 6.76, 4.92], [10.6, 6.28, 8.05], [12.43, 4.85, 2.85], [8.16, 1.45, 9.33], [10.18, 9.15, 9.05], [9.02, 3.76, 7.7], [7.81, 1.3, 12.61], [7.19, 5.03, 3.57], [3.88, 4.86, 11.72], [0.21, 7.9, 7.69], [6.1, 12.64, 10.13], [10.97, 12.06, 8.85], [3.27, 0.36, 9.91], [2.63, 9.89, 5.85], [11.85, 3.24, 0.34], [2.77, 11.0, 1.96], [0.72, 0.89, 2.12], [11.39, 0.96, 11.42], [11.95, 4.47, 10.19], [1.4, 8.83, 0.22], [8.38, 6.58, 6.1], [10.35, 0.57, 1.4], [10.05, 4.54, 4.83], [12.53, 4.14, 6.56], [2.41, 3.53, 1.51], [12.31, 10.69, 11.14], [7.13, 9.65, 10.97], [0.94, 5.71, 12.51], [6.07, 0.62, 7.02], [8.97, 6.81, 10.65], [7.4, 8.19, 1.03], [8.39, 11.15, 1.61], [1.71, 2.6, 4.41], [7.72, 5.26, 0.2], [3.44, 10.55, 11.57], [12.05, 7.54, 10.76], [7.04, 8.21, 4.07], [4.81, 2.87, 8.95], [10.14, 8.87, 12.63], [12.08, 10.84, 1.35], [7.88, 11.1, 8.29], [3.93, 8.3, 3.7], [5.72, 11.68, 0.22], [9.15, 3.26, 2.14], [7.04, 5.25, 9.27], [11.34, 1.96, 4.09], [2.95, 12.31, 7.24], [5.73, 10.68, 3.08], [1.57, 2.77, 10.93], [6.31, 3.23, 11.29], [11.23, 7.44, 5.02], [5.64, 3.24, 1.66], [9.58, 9.75, 6.14], [6.19, 4.24, 6.52], [9.71, 0.25, 6.52], [10.97, 11.69, 4.08], [2.43, 2.41, 7.38], [9.89, 9.1, 2.91], [7.1, 8.18, 8.21], [2.47, 7.61, 10.5], [4.78, 2.22, 4.83], [4.72, 9.85, 8.98], [6.81, 0.68, 2.59], [4.16, 1.46, 12.51], [0.51, 9.48, 3.77], [5.74, 10.24, 6.11], [1.64, 10.26, 9.09]]}}, "density": {"method": "The volume that VASP's r²SCAN gave after the learned potential's quench.", "known_error": "Against 31 measured amorphous metals it was 3% high on average, and its root-mean-square error in a change was 9%.", "g_per_cm3": 6.16}, "resistivity": {"method": "Calculated by the Kubo–Greenwood formula, in r²SCAN without spin, by our plane-wave PAW DFT code, at 500 eV on a shifted 3×3×3 mesh. The formula's delta function is broadened to a half-width of 0.1 eV at 1/e of its height. The conductivity is averaged over the axes. The structure is VASP's relaxed one, with no thermal motion, so the temperature enters only by the Fermi function. Spin–orbit coupling, localisation beyond the cell, and a real sample's impurities, voids and surfaces are left out.", "known_error": "It narrowly missed our bar on 93 measured amorphous metals with under 40% of Mn, Fe and Co. It was about 10% low on average, and the root-mean-square error of the logarithm was 26% (32% among films), against 53% for one constant. By a split made afterwards, the 71 that are based on transition metals give 21% against 28%, with 83% of clearly different pairs in the right order, where our bar is 85%. All ten that measure over 300 µΩ cm came out at 0.4 to 0.7 of that. Only one of the 93 held nitrogen, and none was a boride or phosphide of an early transition metal.", "cautions": ["Some of these results are doubtful; see the notes after them."], "at_300_k_microohm_cm": 160.0, "at_other_broadenings_microohm_cm": {"0.05 eV": 167.0, "0.2 eV": 155.0, "0.4 eV": 151.0}, "notes_on_the_results": {"cautions": ["In this cell, Bragg reflections are stronger than in most of our glasses, and such partial order can lower the resistivity.", "In this cell, the program found no broadening at which the conductivity is level at 300 K.", "Among the checked alloys that were calculated at 100 to 200 µΩ cm, one constant did as well as this method (22%), so a small difference from another such alloy may not be real."]}}, "density_of_states": {"method": "Our sums over the same levels, in r²SCAN without spin, by our plane-wave PAW DFT code, each broadened by exp(−x²/s²) with s = 0.15 eV, and counting both spins.", "known_error": "It wasn't checked against measurements. A measured Sommerfeld coefficient is larger than the bare one, by the electrons' coupling to vibrations and spins.", "at_the_fermi_level_per_ev_and_atom": 1.1}, "run_times": ["r²SCAN ground state and Kubo–Greenwood sums in our DFT code (98 atoms): 361 s on 16 vCPUs (AMD EPYC)."]}